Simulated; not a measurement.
{"formula": "InIrCl6", "space_group": "C2", "property": "one free layer's structure and bands, and the energy to peel it off the crystal", "method": {"name": "r²SCAN+rVV10, with HSE06 for the gap that is marked so", "program": "dft", "known_error": "In our tests its exfoliation energies lay within the wide scatter of measurements for three crystals and 35% under the one measurement for a fourth, the gaps of 11 monolayers were on average a fifth narrower than tunnelling spectra give on a substrate (which itself narrows them), and the ionisation energies of three dichalcogenides were within 0.15 eV of the usual values on a substrate, so that with the narrow gaps their affinities came out 0.4 to 0.6 eV too large, while wide-gap BN's ionisation energy was 1.5 eV too small. Those tests were all without HSE06."}, "notes": ["The layer's other figures leave out spin–orbit coupling.", "The shortest contact between the crystal's layers is Cl–Cl.", "The layer was relaxed with about 14 Å of vacuum between its images, keeping its symmetry, and wasn't tested for distortions or unstable vibrations. Its cell is converged to about 0.3% by its stress, with any steps made between relaxations in fixed cells.", "The space group and the ground state are the bulk crystal's, as are the sizes of the errors in the later notes, though their warnings about the method hold for the layer too.", "The remaining notes are on the crystal's structure and ground state.", "In our tests on compounds of Rh, Ir, Pd, Pt or Au with oxygen or a halogen, the gap in r²SCAN+rVV10 was typically 30 to 50% narrower than HSE06's, which may itself be too wide."], "caution": "Some of these results are doubtful; see the notes after them.", "structure": {"free_layer": {"layer_group_in_its_standard_setting": "p312", "cell": {"a": 6.247, "b": 6.247, "gamma": 120.0}, "columns": ["element", "x", "y", "height_Å"], "atoms": [["In", 0.3333, 0.6667, 0.0], ["Ir", 0.0, 0.0, 0.0], ["Cl", 0.0069, 0.6972, -1.362], ["Cl", 0.3029, 0.3098, -1.362], ["Cl", 0.6902, 0.9931, -1.362], ["Cl", 0.0069, 0.3098, 1.362], ["Cl", 0.3029, 0.9931, 1.362], ["Cl", 0.6902, 0.6972, 1.362]], "relaxed_in": "r²SCAN+rVV10"}, "bulk_crystal": {"cell": {"a": 6.257, "b": 10.801, "c": 6.09, "beta": 109.47}, "sites": [["In", "2a", 0, 0, 0], ["Ir", "2a", 0, 0.3334, 0], ["Cl", "4c", 0.2243, 0.1783, 0.2385], ["Cl", "4c", 0.2317, 0.3358, 0.7663], ["Cl", "4c", 0.2338, 0.4858, 0.2367]], "relaxed_in": "r²SCAN+rVV10", "starting_structure": "a calculated one from the Open Quantum Materials Database"}}, "values": {"exfoliation_energy_meV_per_Å2": 12.6, "exfoliation_energy_meV_per_atom": 53, "layer_band_gap_eV": 2.85, "layer_gap_is_direct": null, "layer_least_direct_gap_eV": 2.86, "layer_least_direct_gap_at": "a point 0.7 of the way from Γ to K", "layer_band_gap_hse06_eV": 4.06, "layer_band_gap_with_spin_orbit_eV": 2.65, "layer_ionisation_energy_eV": 6.86, "layer_electron_affinity_eV": 4.01, "layer_magnetic_order": "none", "layer_thickness_between_outermost_nuclei_Å": 2.72, "layer_strain_when_freed_percent": {"least": -0.2, "greatest": 0.2}, "layer_spacing_in_the_crystal_Å": 5.74, "shortest_contact_between_layers_Å": 3.56}, "ground_state": {"method": "r²SCAN+rVV10", "program": "dft", "energy_above_hull_meV_per_atom": 0, "magnetic_order": "none"}, "notes_on_the_results": {"notes": ["The layer's gap comes out indirect, with its valence top at M and its conduction bottom at a point 0.6 of the way from Γ to K, but by under 0.1 eV, too little for the method to settle.", "In HSE06, by the DFT code, at the same positions and without spin–orbit coupling, the layer's gap is 4.06 eV, direct or nearly so. The crystal's gap in HSE06 is 3.69 eV.", "In the DFT code's r²SCAN+rVV10, the layer's gap is 2.65 eV with spin–orbit coupling and 2.85 eV without."]}, "run_times": {"this_property": ["r²SCAN+rVV10 single point, 10 runs (8 atoms): from 9 s to 20 s (both of those: 80 k-points) on 4 vCPUs (Intel Xeon), summing to 2.1 min.", "r²SCAN+rVV10 relaxation in a fixed cell, 4 runs (8 atoms, 16 k-points, cell with vacuum): from 14 s to 27 s (both of those: 4 steps) on 4 vCPUs (Intel Xeon), summing to 85 s.", "r²SCAN+rVV10 single point with band energies, 2 runs (8 atoms, 16 k-points, bands at 18 k-points, cell with vacuum): 12 to 17 s each on 4 vCPUs (Intel Xeon).", "r²SCAN+rVV10 single point with band energies, 4 runs (8 atoms, 16 k-points, cell with vacuum): from 5 s (bands at 44 k-points) to 14 s (bands at 56 k-points) on 16 vCPUs, summing to 46 s.", "HSE06 single point with band energies (8 atoms, 32 k-points, bands at 2 k-points, cell with vacuum): 37 s on 32 vCPUs (Intel Xeon).", "HSE06 single point with band energies (8 atoms, 60 k-points, bands at 8 k-points): 12 s on 16 vCPUs (AMD EPYC).", "r²SCAN+rVV10+SOC single point with band energies, 2 runs (8 atoms, 12 k-points, cell with vacuum): 6 s (bands at 13 k-points) and 10 s (with a search for the band edges over many further k-points) on 16 vCPUs.", "Together these used 56 vCPU-minutes."]}}